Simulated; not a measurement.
{"formula": "CsIO3", "space_group": "Pmn2_1", "property": "Pockels effect", "method": {"name": "r²SCAN perturbation theory for χ⁽²⁾, the Raman tensors, the Born charges and the vibrations at Γ, in a clamped cell at 0 K and at low optical frequency", "program": "The DFT code, with our own scripts for combining those by Veithen, Gonze and Ghosez's formula", "known_error": "In our tests on ten bulk crystals with gaps over 1.5 eV in r²SCAN, a main entry was typically 16% from the measured one and 0.6 to 1.3 times it, but three or four times off against films of AlN and GaN, and other entries were rougher."}, "notes": ["r is in Voigt's notation, with x, y and z along a, b and c. Symmetry gives the entries that aren't listed, and all change sign in the inverted crystal.", "Each largest value is over all polarisations of the light and directions of the field. The field's sense, which isn't given, is the one that makes r positive, and its parts' signs follow that.", "A field E changes the refractive index n by −n³rE/2.", "The values leave out spin–orbit coupling.", "The remaining notes are on the crystal's structure and ground state.", "The gap in r²SCAN is typically 20 to 30% too narrow, by our tests."], "values": {"largest_r_pm_per_V": 4.2, "largest_n3r_pm_per_V": 23.6, "largest_n3r_over_the_permittivity_along_the_field_pm_per_V": 3.71, "of_the_largest_r": {"light_polarised": "at θ = 39° from z and φ = 0° from x", "field": "at θ = 40° from z and φ = 0° from x", "electrons_part_pm_per_V": 2.97, "ions_part_pm_per_V": 1.23, "clamped_permittivity_along_the_field": 6.41, "vibrations_that_give_most": [{"frequency_cm-1": 742, "part_pm_per_V": 1.4, "kinetic_energy": "87% on O and 13% on I"}, {"frequency_cm-1": 768, "part_pm_per_V": 0.74, "kinetic_energy": "92% on O"}, {"frequency_cm-1": 79, "part_pm_per_V": -0.59, "kinetic_energy": "57% on Cs, 31% on I and 12% on O"}]}, "r_pm_per_V": {"r33": -3.59, "r51": -2.78, "r13": -2.6, "r42": -0.35, "r23": -0.11}, "electrons_parts_pm_per_V": {"r33": -2.31, "r51": -2.09, "r13": -1.92, "r42": -0.02, "r23": -0.01}, "ions_parts_pm_per_V": {"r33": -1.28, "r51": -0.69, "r13": -0.68, "r42": -0.34, "r23": -0.09}, "refractive_indices_for_light_polarised": {"along a": 1.823, "along b": 1.789, "along c": 1.746}}, "structure": {"cell": {"a": 6.644, "b": 4.676, "c": 6.636}, "sites": [["Cs", "2a", 0, 0.0041, 0], ["I", "2a", 0, 0.522, 0.4829], ["O", "2a", 0, 0.9066, 0.5185], ["O", "4b", 0.2095, 0.4865, 0.3095]], "relaxed_in": "r²SCAN", "starting_structure": "a calculated one from the Materials Project"}, "ground_state": {"method": "r²SCAN", "program": "dft", "energy_above_hull_meV_per_atom": 0, "magnetic_order": "none"}, "notes_on_the_results": {"notes": ["The electrons' response keeps r²SCAN's own gap, which is about 3.4 eV on its k-mesh, though a mesh can miss the band edges. The cell is clamped, as above its acoustic resonances, so the part that a piezoelectric strain adds is left out.", "The product n³r is largest for about the same light and field as r.", "The ratio of n³r to the clamped permittivity along the field is largest for about the same light and field as r."]}, "run_times": {"this_property": ["r²SCAN DFPT Raman tensors and χ⁽²⁾ with their ground state (10 atoms, 36 k-points, 175-point k-mesh for the density and further k-points of its own for the field's response): 66 s on 16 vCPUs (AMD EPYC).", "r²SCAN DFPT Γ-point phonons, permittivity and Born charges with their ground state (10 atoms, 48 k-points, further k-points of its own for the field's response): 19 s on 16 vCPUs (AMD EPYC).", "Together these used 23 vCPU-minutes."]}}